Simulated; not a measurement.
{"formula": "Hf2Ni2InBi", "space_group": "I-42d", "property": "refractive index and optical absorption", "method": {"name": "r²SCAN with spin–orbit coupling, by independent particles, with the shift that would give HSE06's gap without the coupling, and without excitons, local fields or phonons", "program": "dft", "known_error": "In our tests it missed 15 measured gaps of compounds of Tl, Pb or Bi by 0.4 eV on average, mostly too low, and eight refractive indices were 4% too high."}, "notes": ["Each transition is smeared by 0.1 eV, which limits how well an onset is placed.", "The onsets share the error of HSE06's gap. In our tests on eight compounds of Cr, Fe, Co or Ni without moments, HSE06's gap was always wider than the measured one, by 0.5 to 2.3 eV, about as much as it lay above plain r²SCAN's.", "The remaining notes are on the crystal's structure and ground state.", "Without spin–orbit coupling, the gap in r²SCAN of a compound of Pb, Bi or Po can be far wider than the real one, as it is in PbTe and Bi₂Te₃."], "structure": {"cell": {"a": 6.136, "c": 12.3}, "sites": [["Hf", "8c", 0, 0, 0.2438], ["Ni", "8d", 0.2511, 0.25, 0.125], ["In", "4a", 0, 0, 0], ["Bi", "4b", 0, 0, 0.5]], "relaxed_in": "r²SCAN", "starting_structure": "a calculated one from the Open Quantum Materials Database"}, "values": {"refractive_index_at_long_wavelengths": 4.66, "electronic_permittivity": 21.7, "refractive_index_at_589_nm": 4.57, "refractive_index_at_589_nm_by_polarisation": {"across c": 4.5, "along c": 4.69}, "birefringence_at_long_wavelengths": 0.022, "birefringence_at_589_nm": 0.186, "abbe_number": null, "onset_of_direct_absorption_at_1_per_μm_eV": 0.78, "onset_above_band_gap_eV": 0.47, "onset_of_direct_absorption_at_10_per_μm_eV": 1.23, "direct_absorption_at_589_nm_per_μm": 46, "efficiency_of_an_ideal_solar_cell_0.5_μm_thick_by_direct_absorption_percent": 4.2}, "ground_state": {"method": "r²SCAN", "program": "dft", "energy_above_hull_meV_per_atom": 0, "magnetic_order": "none"}, "notes_on_the_results": {"notes": ["Every transition is moved down by 0.05 eV, which without the coupling would make the least direct gap 0.35 eV, as in HSE06. The coupling narrows r²SCAN's least direct gap by 0.05 eV, to 0.36 eV, which the shift makes 0.31 eV. It narrows r²SCAN's band gap by 0.05 eV, and the same change turns the 0.35 eV in HSE06 into 0.31 eV.", "Direct absorption that is under 1 per μm, but can still matter in a thick piece, begins at the least direct gap of 0.31 eV.", "The polarisations' onsets lie close together: their spread, from where one reaches 1 per μm to where all do, is 0.01 eV.", "Up to 7 eV, the mean ε₂, smoothed by 0.1 eV, has a peak of 23 at 3.2 eV.", "Light of 589 nm lies above the direct gap, so the index there is the real part of a complex one, which we haven't tested and which can change fast with the wavelength. The mean index doesn't rise from 656 nm to 486, where it is 4.80 and 4.25, so it has no Abbe number.", "Sunlight (AM1.5G) offers 68.9 mA/cm² above the band gap of 0.31 eV, of which a film 500 nm thick on a mirror, with no reflection at its front, absorbs 57.1. With only the radiative loss of a perfect absorber with that gap, a film's efficiency would be 4.2%.", "Without the coupling, by the same functional and shift, absorption would reach 1 per μm at 0.83 eV, which is 0.48 eV above its band gap of 0.35 eV; at 589 nm the absorption would be 48 per μm and the index 4.62; a film's efficiency would be 5.8%."]}, "run_times": {"this_property": ["r²SCAN single point (12 atoms, 36 k-points): 7 s on 4 vCPUs (AMD EPYC).", "HSE06 single point with band energies (12 atoms, 75 k-points, bands at 5 k-points): 54 s on 16 vCPUs (AMD EPYC).", "r²SCAN+SOC single point with band energies (12 atoms, 75 k-points, with a search for the band edges over many further k-points): 31 s on 16 vCPUs (AMD EPYC).", "r²SCAN+SOC ground state and band symmetries (12 atoms, 4×4×4 k-mesh): 75 s on 16 vCPUs (AMD EPYC).", "r²SCAN+SOC single point with independent-particle optics (12 atoms, 147 k-points, 3,969-point k-mesh for the optics, 404 bands): 16 min on 16 vCPUs (AMD EPYC).", "r²SCAN single point with independent-particle optics (12 atoms, 147 k-points, 3,969-point k-mesh for the optics, 202 bands): 3.2 min on 16 vCPUs (AMD EPYC).", "r²SCAN single point with independent-particle optics (12 atoms, 147 k-points, 202 bands, k·p interpolation between the k-points): 1.9 min on 4 vCPUs (AMD EPYC).", "Together these used 6.0 vCPU-hours."]}}